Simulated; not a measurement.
{"formula": "In4As3P", "space_group": "P-43m", "property": "core-level binding energy in X-ray photoemission", "of": {"line": "In 3d5/2"}, "method": {"name": "HSE06 without the valence electrons' spin–orbit coupling, with a core electron taken out of one atom in a supercell of 32 atoms, and the valence electrons relaxed (ΔSCF)", "program": "dft", "known_error": "In our tests without moments, this calculation in HSE06 put 15 measured lines of elements past Ti too low by 0.4 to 2.8 eV, so only differences between one element's crystals should be set against measurements."}, "notes": ["The hole leaves the supercell charged. The DFT code adds 0.18 eV for its periodic images, with the electrons' permittivity of 12.1 that it gives in r²SCAN.", "Counted from the valence band's top, an energy tells as much of that top as of the atom's charge, and a spectrum that is counted from the Fermi level would lie higher.", "The energies are the calculation's own, with no measured line to set their scale. In the supercell, the DFT code's search for a lower state of the electrons was off. Satellites, vibrations and surfaces are left out."], "caution": "The crystal's structure or ground state is in some doubt; see the notes after the results.", "values": {"binding_energy_from_the_valence_band_top_eV": 441.26, "counted_from": "the valence band's top"}, "structure": {"cell": {"a": 6.032}, "sites": [["In", "4e", 0.246, 0.246, 0.246], ["As", "3c", 0, 0.5, 0.5], ["P", "1a", 0, 0, 0]], "relaxed_in": "r²SCAN+rVV10", "starting_structure": "an ordered model of a disordered alloy, made by putting other elements into a structure from the Materials Project or the Crystallography Open Database and relaxing it with the learned potential PET-OMat"}, "ground_state": {"method": "r²SCAN+rVV10", "program": "dft", "energy_above_hull_meV_per_atom": 3, "magnetic_order": "none"}, "notes_on_the_results": {"notes": ["The same calculation in plain r²SCAN gives 443.82 eV. Part of that difference is the core's own, and alike in all of the element's crystals.", "The remaining notes are on the crystal's structure and ground state.", "In r²SCAN+rVV10, a gap as narrow as this crystal's is often half the real one, or less."]}, "run_times": {"this_property": ["HSE06 single point (8 atoms, 32 k-points): 10 s on 16 vCPUs (AMD EPYC).", "r²SCAN DFPT permittivity and Born charges with their ground state (8 atoms, 128 k-points, 686-point k-mesh for the density and further k-points of its own for the field's response): 25 s on 16 vCPUs (AMD EPYC).", "pydefect, image-charge correction: 1 s on 4 vCPUs (AMD EPYC).", "HSE06 ΔSCF core-level binding energy from a ground state and a spin-polarised core-hole run (32 atoms, 2×2×2 k-mesh): 12 min on 16 vCPUs (AMD EPYC).", "r²SCAN+rVV10 single point (8 atoms, 32 k-points): 6 s on 4 vCPUs (Intel Xeon).", "r²SCAN single point (8 atoms, 32 k-points): 7 s on 4 vCPUs (AMD EPYC).", "r²SCAN ΔSCF core-level binding energy from a ground state and a spin-polarised core-hole run (32 atoms, 2×2×2 k-mesh): 37 s on 16 vCPUs (AMD EPYC).", "Together these used 3.4 vCPU-hours."]}}